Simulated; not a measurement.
{"series": "Ions by the loss of H from chloroethylenes, in the gas", "what_changes": "the number of chlorines", "about": "These values are gathered from the members' own records, and the series may have further members that aren't given here. A pair of members is compared in the methods that have both. The methods disagree on it if two put it in opposite orders, each by more than any stated margin, and it's otherwise too close to tell if one is within that margin. Signs are counted likewise. A percentage is null where the mean size is within the margin. Agreement between methods doesn't show that they're right.", "quantities": [{"quantity": "the threshold at 0 K of dissociative attachment, with the electron on what is lost, in eV", "methods_and_checks": ["A threshold is the least energy that an electron has to bring for the parts at rest, with no barrier or resonance calculated, and a negative one means that the step gives out energy. Single points in PySCF, in a triple-zeta basis with diffuse functions (quadruple zeta for CCSD(T)), on ωB97X-D3(BJ) structures, with a shared spin–orbit shift and, unless the value is vertical, zero-point energy. A member may never have been made. Each ion has the lowest form that any start reached. Other isomers weren't searched for, and may lie lower. Thresholds of attachment aren't checked against measurements."], "members": [{"member": "e⁻ + C2H4 → C2H3 + H⁻", "ωB97M-V": 3.94, "PBE0-D3(BJ)": 3.97, "r²SCAN-D4": 3.79, "B2GP-PLYP-D3(BJ)": 4.13, "CCSD(T)": 3.98}, {"member": "e⁻ + C2H3Cl → CH2CCl + H⁻", "ωB97M-V": 3.88, "PBE0-D3(BJ)": 3.86, "r²SCAN-D4": 3.68, "B2GP-PLYP-D3(BJ)": 4.05, "CCSD(T)": 3.9}, {"member": "e⁻ + C2H3Cl → CHClCH + H⁻", "ωB97M-V": 4.02, "PBE0-D3(BJ)": 4.05, "r²SCAN-D4": 3.87, "B2GP-PLYP-D3(BJ)": 4.21, "CCSD(T)": 4.05}, {"member": "e⁻ + CHCl=CHCl → CHClCCl + H⁻", "ωB97M-V": 3.91, "PBE0-D3(BJ)": 3.91, "r²SCAN-D4": 3.73, "B2GP-PLYP-D3(BJ)": 4.09, "CCSD(T)": 3.94}, {"member": "e⁻ + C2HCl3 → CCl2CCl + H⁻", "ωB97M-V": 3.97, "PBE0-D3(BJ)": 3.95, "r²SCAN-D4": 3.78, "B2GP-PLYP-D3(BJ)": 4.15, "CCSD(T)": 4.0}], "agreement": {"margin": 0.05, "all methods": {"on_each_member's_sign": {"agree": 5, "disagree": 0}, "on_each_pair's_order": {"agree": 5, "disagree": 0, "too_close_to_tell": 5}}, "PBE0-D3(BJ) against ωB97M-V": {"on_each_member's_sign": {"agree": 5, "disagree": 0}, "on_each_pair's_order": {"agree": 5, "disagree": 0, "too_close_to_tell": 5}, "mean_difference": 0.004, "mean_absolute_difference_as_percent_of_the_mean_size": 0.5, "mean_absolute_difference_in_changes_between_members_as_percent_of_their_mean_size": 44.1}, "r²SCAN-D4 against ωB97M-V": {"on_each_member's_sign": {"agree": 5, "disagree": 0}, "on_each_pair's_order": {"agree": 5, "disagree": 0, "too_close_to_tell": 5}, "mean_difference": -0.174, "mean_absolute_difference_as_percent_of_the_mean_size": 4.4, "mean_absolute_difference_in_changes_between_members_as_percent_of_their_mean_size": 41.2}, "B2GP-PLYP-D3(BJ) against ωB97M-V": {"on_each_member's_sign": {"agree": 5, "disagree": 0}, "on_each_pair's_order": {"agree": 6, "disagree": 0, "too_close_to_tell": 4}, "mean_difference": 0.182, "mean_absolute_difference_as_percent_of_the_mean_size": 4.6, "mean_absolute_difference_in_changes_between_members_as_percent_of_their_mean_size": 14.7}, "CCSD(T) against ωB97M-V": {"on_each_member's_sign": {"agree": 5, "disagree": 0}, "on_each_pair's_order": {"agree": 6, "disagree": 0, "too_close_to_tell": 4}, "mean_difference": 0.03, "mean_absolute_difference_as_percent_of_the_mean_size": 0.8, "mean_absolute_difference_in_changes_between_members_as_percent_of_their_mean_size": 11.8}}}, {"quantity": "the threshold at 0 K of dissociative ionisation, in eV", "methods_and_checks": ["A threshold is the least energy that an electron has to bring for the parts at rest, with no barrier or resonance calculated, and a negative one means that the step gives out energy. Single points in PySCF, in a triple-zeta basis with diffuse functions (quadruple zeta for CCSD(T)), on ωB97X-D3(BJ) structures, with a shared spin–orbit shift and, unless the value is vertical, zero-point energy. A member may never have been made. Each ion has the lowest form that any start reached. Other isomers weren't searched for, and may lie lower. The check that follows covers only the members that are marked as within it. On 16 measured thresholds of dissociative ionisation (of halomethanes, three hydrides and three carbonyls), ωB97M-V is off by a mean of 0.25 eV (2.1%), which passes the limit of 3% that was set beforehand, as do its trends."], "members": [{"member": "e⁻ + C2H4 → C2H3⁺ + H + 2 e⁻", "note": "It's within the check.", "ωB97M-V": 13.15, "PBE0-D3(BJ)": 13.25, "r²SCAN-D4": 13.22, "B2GP-PLYP-D3(BJ)": 13.21, "CCSD(T)": 13.32}, {"member": "e⁻ + C2H3Cl → CH2CCl⁺ + H + 2 e⁻", "note": "It's within the check.", "ωB97M-V": 12.64, "PBE0-D3(BJ)": 12.63, "r²SCAN-D4": 12.56, "B2GP-PLYP-D3(BJ)": 12.66, "CCSD(T)": 12.8}, {"member": "e⁻ + C2H3Cl → CHClCH⁺ (rearranged) + H + 2 e⁻", "note": "CHClCH⁺ has 1 stretched or broken C–H bond (2.05 Å) and 1 new C–H contact at a bonding distance (1.09 Å). So this value isn't comparable with an intact ion's.", "ωB97M-V": 12.64, "PBE0-D3(BJ)": 12.63, "r²SCAN-D4": 12.56, "B2GP-PLYP-D3(BJ)": 12.66, "CCSD(T)": 12.8}, {"member": "e⁻ + CHCl=CHCl → CHClCCl⁺ + H + 2 e⁻", "note": "It's within the check.", "ωB97M-V": 13.21, "PBE0-D3(BJ)": 13.19, "r²SCAN-D4": 13.14, "B2GP-PLYP-D3(BJ)": 13.22, "CCSD(T)": 13.37}, {"member": "e⁻ + C2HCl3 → CCl2CCl⁺ + H + 2 e⁻", "note": "It's within the check.", "ωB97M-V": 13.4, "PBE0-D3(BJ)": 13.32, "r²SCAN-D4": 13.23, "B2GP-PLYP-D3(BJ)": 13.39, "CCSD(T)": 13.55}], "agreement": {"margin": 0.05, "all methods": {"on_each_member's_sign": {"agree": 5, "disagree": 0}, "on_each_pair's_order": {"agree": 7, "disagree": 1, "too_close_to_tell": 2}}, "PBE0-D3(BJ) against ωB97M-V": {"on_each_member's_sign": {"agree": 5, "disagree": 0}, "on_each_pair's_order": {"agree": 8, "disagree": 1, "too_close_to_tell": 1}, "mean_difference": -0.004, "mean_absolute_difference_as_percent_of_the_mean_size": 0.3, "mean_absolute_difference_in_changes_between_members_as_percent_of_their_mean_size": 17.7}, "r²SCAN-D4 against ωB97M-V": {"on_each_member's_sign": {"agree": 5, "disagree": 0}, "on_each_pair's_order": {"agree": 7, "disagree": 1, "too_close_to_tell": 2}, "mean_difference": -0.066, "mean_absolute_difference_as_percent_of_the_mean_size": 0.7, "mean_absolute_difference_in_changes_between_members_as_percent_of_their_mean_size": 23.4}, "B2GP-PLYP-D3(BJ) against ωB97M-V": {"on_each_member's_sign": {"agree": 5, "disagree": 0}, "on_each_pair's_order": {"agree": 8, "disagree": 0, "too_close_to_tell": 2}, "mean_difference": 0.02, "mean_absolute_difference_as_percent_of_the_mean_size": 0.2, "mean_absolute_difference_in_changes_between_members_as_percent_of_their_mean_size": 7.2}, "CCSD(T) against ωB97M-V": {"on_each_member's_sign": {"agree": 5, "disagree": 0}, "on_each_pair's_order": {"agree": 8, "disagree": 0, "too_close_to_tell": 2}, "mean_difference": 0.16, "mean_absolute_difference_as_percent_of_the_mean_size": 1.2, "mean_absolute_difference_in_changes_between_members_as_percent_of_their_mean_size": 1.9}}}, {"quantity": "the threshold at 0 K of dissociative attachment, with the electron on what remains, in eV", "methods_and_checks": ["A threshold is the least energy that an electron has to bring for the parts at rest, with no barrier or resonance calculated, and a negative one means that the step gives out energy. Single points in PySCF, in a triple-zeta basis with diffuse functions (quadruple zeta for CCSD(T)), on ωB97X-D3(BJ) structures, with a shared spin–orbit shift and, unless the value is vertical, zero-point energy. A member may never have been made. Each ion has the lowest form that any start reached. Other isomers weren't searched for, and may lie lower. Thresholds of attachment aren't checked against measurements."], "members": [{"member": "e⁻ + C2H4 → C2H3⁻ + H", "ωB97M-V": 4.0, "PBE0-D3(BJ)": 4.03, "r²SCAN-D4": 4.01, "B2GP-PLYP-D3(BJ)": 4.04, "CCSD(T)": 4.03}, {"member": "e⁻ + C2H3Cl → CH2CCl⁻ + H", "ωB97M-V": 2.88, "PBE0-D3(BJ)": 2.94, "r²SCAN-D4": 2.88, "B2GP-PLYP-D3(BJ)": 2.91, "CCSD(T)": 2.89}, {"member": "e⁻ + C2H3Cl → CHClCH⁻ (as loosely held pieces) + H", "note": "CHClCH⁻ has 1 stretched or broken C–Cl bond (3.37 Å). Without the long bond, its pieces are C2H2 (Hirshfeld charge -0.18) and Cl (Hirshfeld charge -0.82). So this value isn't comparable with an intact ion's.", "ωB97M-V": 1.57, "PBE0-D3(BJ)": 1.75, "r²SCAN-D4": 1.68, "B2GP-PLYP-D3(BJ)": 1.47, "CCSD(T)": 1.51}, {"member": "e⁻ + CHCl=CHCl → CHClCCl⁻ (as loosely held pieces) + H", "note": "CHClCCl⁻ has 1 stretched or broken C–Cl bond (3.31 Å). Without the long bond, its pieces are C2HCl (Hirshfeld charge -0.20) and Cl (Hirshfeld charge -0.80). So this value isn't comparable with an intact ion's.", "ωB97M-V": 1.71, "PBE0-D3(BJ)": 1.84, "r²SCAN-D4": 1.79, "B2GP-PLYP-D3(BJ)": 1.6, "CCSD(T)": 1.65}, {"member": "e⁻ + C2HCl3 → CCl2CCl⁻ + H", "ωB97M-V": 2.09, "PBE0-D3(BJ)": 2.12, "r²SCAN-D4": 2.04, "B2GP-PLYP-D3(BJ)": 2.1, "CCSD(T)": 2.08}], "agreement": {"margin": 0.05, "all methods": {"on_each_member's_sign": {"agree": 5, "disagree": 0}, "on_each_pair's_order": {"agree": 10, "disagree": 0}}, "PBE0-D3(BJ) against ωB97M-V": {"on_each_member's_sign": {"agree": 5, "disagree": 0}, "on_each_pair's_order": {"agree": 10, "disagree": 0}, "mean_difference": 0.086, "mean_absolute_difference_as_percent_of_the_mean_size": 3.5, "mean_absolute_difference_in_changes_between_members_as_percent_of_their_mean_size": 6.6}, "r²SCAN-D4 against ωB97M-V": {"on_each_member's_sign": {"agree": 5, "disagree": 0}, "on_each_pair's_order": {"agree": 10, "disagree": 0}, "mean_difference": 0.03, "mean_absolute_difference_as_percent_of_the_mean_size": 2.0, "mean_absolute_difference_in_changes_between_members_as_percent_of_their_mean_size": 6.6}, "B2GP-PLYP-D3(BJ) against ωB97M-V": {"on_each_member's_sign": {"agree": 5, "disagree": 0}, "on_each_pair's_order": {"agree": 10, "disagree": 0}, "mean_difference": -0.026, "mean_absolute_difference_as_percent_of_the_mean_size": 2.4, "mean_absolute_difference_in_changes_between_members_as_percent_of_their_mean_size": 7.1}, "CCSD(T) against ωB97M-V": {"on_each_member's_sign": {"agree": 5, "disagree": 0}, "on_each_pair's_order": {"agree": 10, "disagree": 0}, "mean_difference": -0.018, "mean_absolute_difference_as_percent_of_the_mean_size": 1.4, "mean_absolute_difference_in_changes_between_members_as_percent_of_their_mean_size": 4.1}}}]}